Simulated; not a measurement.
{"formula": "ScCuIn5", "space_group": "P4/mmm", "property": "plasma frequency and Fermi velocity", "method": {"name": "r²SCAN", "program": "The DFT code and BoltzTraP2 26.3.1", "known_error": "In our tests on 28 metals, its plasma frequencies missed the measured ones by 13% in the median and were mostly too high, most of all in the magnets Fe and FeSn, at 1.7 and 2.6 times the measured."}, "notes": ["BoltzTraP2 interpolated the bands from 320 irreducible k-points. The sums over the Fermi surface are at 300 K, without spin–orbit coupling. The plasma frequency is Drude's, unscreened. All electrons are taken to have one mean free path λ, which isn't calculated. Correlations that make electrons heavier are left out."], "values": {"plasma_frequency_eV": 5.45, "rms_fermi_velocity_1e5_m_per_s": 8.03, "resistivity_times_mean_free_path_1e-16_ohm_m2": 14.3, "lowest_plasma_frequency_eV": 5.26, "highest_plasma_frequency_eV": 5.54, "resistivity_times_mean_free_path_along_best_axis_1e-16_ohm_m2": 14.2, "resistivity_times_mean_free_path_along_worst_axis_1e-16_ohm_m2": 14.4}, "structure": {"cell": {"a": 4.594, "c": 7.321}, "sites": [["Sc", "1a", 0, 0, 0], ["Cu", "1b", 0, 0, 0.5], ["In", "1c", 0.5, 0.5, 0], ["In", "4i", 0, 0.5, 0.2947]], "relaxed_in": "r²SCAN", "starting_structure": "a calculated one from the Alexandria database"}, "ground_state": {"method": "r²SCAN", "program": "dft", "energy_above_hull_meV_per_atom": 40, "magnetic_order": "none"}, "notes_on_the_results": {"notes": ["The plasma frequency is 5.54 eV in the ab plane and 5.26 along c, with a root mean square of 5.45. On their own k-mesh, these sums have 0.39 states per eV and atom at the Fermi level.", "The resistivity times λ is 14.2 × 10⁻¹⁶ Ω m² in the ab plane and 14.4 along c, with a harmonic mean of 14.3."]}, "run_times": {"this_property": ["r²SCAN single point with band energies, 2 runs (7 atoms, 294 k-points): 11 s (bands at 60 k-points) and 14 s (bands at 144 k-points) on 4 vCPUs (AMD EPYC).", "r²SCAN single point with band energies, 3 runs (7 atoms, 294 k-points, bands at 320 k-points): 8 to 10 s each on 16 vCPUs (AMD EPYC), summing to 27 s.", "BoltzTraP2, band interpolation and Boltzmann transport, 3 runs (7 atoms, 5 bands): from 10 s (320 irreducible k-points) to 11 s (144 irreducible k-points) on 4 vCPUs (AMD EPYC), summing to 32 s.", "Together these used 11 vCPU-minutes."]}}